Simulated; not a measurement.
{"formula": "Y2O2S", "space_group": "P-3m1", "property": "point defect", "of": {"defect": "interstitial H"}, "method": {"name": "DD-RSH-CAM supercell at one k-point, with the atoms held where r²SCAN left them after a search in PBEsol, and corrected for its size", "program": "VASP 6.6.1, with our DFT code for the band gap and the permittivities, and pydefect 0.10.1 for the correction", "known_error": "Hydrogen's levels were 0.13 eV from measured ones on average in eight semiconductors, though in wide gaps it came out deep where a shallow state is also seen."}, "notes": ["Charges from +1 to −1 were calculated, in a supercell of 60 atoms whose images lie 10.1 Å apart. There, at one mean-value k-point, away from Γ, VASP relaxed eleven defect structures with PBEsol, and then, with r²SCAN, the best at each charge that the defect held. A relaxation stops, often at its first step in the second functional, once it is predicted to gain under 4 meV more in the first or 8 meV in the second, and that gain is counted. One that runs out of steps may have up to 50 meV left. The size correction (after Kumagai and Oba) uses a static permittivity of 13.1 to 13.6 by axis.", "Only its likeliest places were calculated, so a lower one may have been missed. Only the nearest neighbours are listed, so longer bonds may be left out.", "In our tests on nine oxides of Zn, Cd or main-group metals, DD-RSH-CAM's gap was always wider than the measured one, by 0.7 eV on average. So this gap may be too wide, and levels may lie nearer one edge or both than is given.", "The remaining notes are on the crystal's structure and ground state.", "The gap in r²SCAN is typically 20 to 30% too narrow, by our tests."], "caution": "Some of these results are doubtful; see the notes after them.", "structure": {"cell": {"a": 3.792, "c": 6.6}, "sites": [["Y", "2d", "1/3", "2/3", 0.2831], ["O", "2d", "1/3", "2/3", 0.6292], ["S", "1a", 0, 0, 0]], "relaxed_in": "r²SCAN", "starting_structure": "a calculated one from the Materials Project"}, "values": {"host_band_gap_eV": 4.88, "stable_charges": null, "transition_levels": [{"charges": "+1/-1", "above_valence_band_eV": null, "below_conduction_band_eV": null}]}, "ground_state": {"method": "r²SCAN", "program": "our DFT code", "energy_above_hull_meV_per_atom": 0, "magnetic_order": "none"}, "notes_on_the_results": {"notes": ["VASP then ran DD-RSH-CAM on two of the defect's structures and on the perfect cell, with the atoms held. Those are the states that were stable in r²SCAN or might become so, and the hybrid hasn't tested any other charge. The valence-band top is the perfect cell's highest level, moved by r²SCAN's step from its k-point to the true top, and the gap of 4.9 eV is DD-RSH-CAM's by our DFT code. DD-RSH-CAM's share of exact exchange falls from 100% at short range to 21% at long range, which is the inverse of the crystal's electronic permittivity, and is half way between at 0.3 Å.", "As the Fermi level rises through the gap, the defect's charge seems to go from +1 to −1. (+1/−1) isn't settled: at a charge of 0, the search for a trapped electron found only one that has at most a quarter of its orbital on any one atom, and whose depth this method can't give. Such a carrier can still be a small polaron that one atom shares with its neighbours. By r²SCAN or r²SCAN+rVV10, with the self-interaction taken out, most that we examined had over two thirds of their orbital on seven atoms. Whatever that state's energy, the charges +1 and −1 cross 2.80 eV above the valence-band top and 2.08 eV below the conduction-band bottom, so the donor level is at least that deep. The charge of −1 may not be stable at all, since the state at a charge of 0 may lie lower.", "Counting from the valence-band top, the study from r²SCAN's energies, in HSE06's gap of 4.1 eV, has (+1/−1) unsettled at 2.21 eV.", "At a charge of +1, it has 1 O at 0.99 Å. At a charge of −1, it has 3 Y at 2.28 Å and 6 O at 2.38 to 2.59 Å."]}, "run_times": {"this_property": ["Our DFT code, r²SCAN DFPT permittivity and Born charges with their ground state (5 atoms, 144 k-points, further k-points of its own for the field's response): 10 s on 4 vCPUs (AMD EPYC).", "Our DFT code, RPA@r²SCAN dielectric matrix at one q-point with its ground state (5 atoms, 9 k-points, 738 empty bands, 150 eV screening cutoff): 6 s on 4 vCPUs (AMD EPYC).", "Our DFT code, DD-RSH-CAM single point (5 atoms, 75 k-points): 9 s on 16 vCPUs (AMD EPYC).", "Our DFT code, DD-RSH-CAM's screened stand-in single point with band energies (5 atoms, 75 k-points, bands at 3 k-points): 13 s on 16 vCPUs (AMD EPYC).", "Our DFT code, r²SCAN single point (5 atoms, 144 k-points): 5 s on 4 vCPUs (Intel Xeon).", "Our DFT code, HSE06 single point with band energies (5 atoms, 75 k-points, bands at 3 k-points): 10 s on 16 vCPUs (AMD EPYC).", "Our DFT code, r²SCAN single point with band energies (5 atoms, 288 k-points, bands at 4 k-points): 6 s on 4 vCPUs (AMD EPYC).", "Our DFT code, r²SCAN DFPT Γ-point phonons, permittivity and Born charges with their ground state (5 atoms, 144 k-points, further k-points of its own for the field's response): 19 s on 4 vCPUs (AMD EPYC).", "pydefect, finite-size charge corrections, 18 runs: 2 to 4 s each on 4 vCPUs, summing to 45 s.", "Its runs, timed or not, include those on the perfect crystal, and the semilocal search for the defect's structures."]}}